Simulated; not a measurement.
{"formula": "PbAlO(BO3)", "space_group": "Pnma", "property": "large polarons", "method": {"name": "r²SCAN, by Fröhlich's model and Feynman's solution of it, from the band masses, the Born charges and the vibrations at Γ", "program": "dft", "known_error": "In our tests on six simple semiconductors and halides, the electrons' coupling lay within 20% of the value that follows from measurements in five (listed by Devreese, arXiv:cond-mat/0004497) and was half of it in CuCl (whose measured phonon we took from memory), and holes, edges of d or f bands and compounds of Pb, Bi or Po weren't tested."}, "notes": ["Spin–orbit coupling is left out. Where an edge is made of the levels of Pb, other than s levels, it can change that carrier's mass severalfold, and the other values change with the mass.", "Masses are in electron masses, at the polar phonons' energy from each band edge, and α is the Fröhlich coupling. The model leaves out short-range forces, which can trap a carrier whatever its α.", "Here k is in the reciprocal vectors of the cell that is given.", "The remaining notes are on the crystal's structure and ground state.", "The gap in r²SCAN is typically 20 to 30% too narrow, by our tests.", "With spin–orbit coupling a gap in r²SCAN is usually too narrow, so it needn't be nearer the real one than the gap without."], "values": {"electron_frohlich_coupling": 2.55, "electron_polaron_binding_meV": 156, "electron_polaron_mass_m_e": 1.6, "hole_frohlich_coupling": 3.14, "hole_polaron_binding_meV": 195, "hole_polaron_mass_m_e": 2.6, "mean_longitudinal_polar_phonon_meV": 60}, "structure": {"cell": {"a": 7.026, "b": 5.747, "c": 8.044}, "sites": [["Pb", "4c", 0.0688, 0.25, 0.362], ["Al", "4a", 0, 0, 0], ["B", "4c", 0.271, 0.25, 0.7571], ["O", "4c", 0.1642, 0.25, 0.9005], ["O", "4c", 0.4022, 0.25, 0.3888], ["O", "8d", 0.1729, 0.5437, 0.1842]], "relaxed_in": "r²SCAN", "starting_structure": "a measured one from the Crystallography Open Database"}, "ground_state": {"method": "r²SCAN", "program": "dft", "energy_above_hull_meV_per_atom": 0, "magnetic_order": "none"}, "notes_on_the_results": {"notes": ["ε∞ is 3.95 and ε₀ is 11.9, and 1/ε∞ − 1/ε₀, as a mean over directions, is 0.167. The longitudinal polar modes that screen most lie between 19 and 165 meV. One mean stands for them only roughly.", "Electrons, at a point near k = (0.04, 0.23, 0.29): the conductivity mass is 0.91, and α uses ⟨√m⟩² = 0.85. Summed over the polar modes, α is 2.55, and with a mean phonon of 59 meV the length √(ħ/2mω) is 8.7 Å. The polaron is bound by 156 meV, and its mass is 1.6. With the band's anisotropy, the coupling adds to the polaron's mass, to first order, as α = 2.85 would in a round band. By direction and band, the masses run from about 0.41 to 2.2 or more, so one mass stands for them only roughly.", "Holes, at Γ: the conductivity mass is 1.3, and α uses ⟨√m⟩² = 1.3. Summed over the polar modes, α is 3.14, and with a mean phonon of 59 meV the length √(ħ/2mω) is 6.9 Å. The polaron is bound by 195 meV, and its mass is 2.6. By direction and band, the masses run from about 0.74 to 2.3 or more, so one mass stands for them only roughly.", "Each band within 0.12 eV of an edge is calculated out to 0.4 Å⁻¹ from it, and interpolated smoothly between the calculated directions. The conductivity mass is from the carriers' mean squared speed in those bands, by Boltzmann's weights. Their kT is set to two fifths of the phonons' energy, so that a parabolic band's current would be carried at that energy.", "For the coupling and the range of masses, a band is taken as a parabola in each direction, which understates α and the polaron's mass where it flattens further out. Where it doesn't reach the phonons' energy, the parabola is fitted where it comes nearest to that, and is rough. In the coupling, a split-off band counts by its Boltzmann factor at 300 K, or is left out if it's over 0.04 eV away and flat in some direction. A polaron's mass is the conductivity mass times the factor that Feynman's whole solution gives for the ellipsoid that best fits its band."]}, "run_times": {"this_property": ["r²SCAN DFPT Γ-point phonons, permittivity and Born charges with their ground state (28 atoms, 36 k-points, further k-points of its own for the field's response): 54 s on 16 vCPUs (AMD EPYC).", "r²SCAN single point with band energies, 2 runs (28 atoms, 36 k-points): 10 s (bands at 56 k-points) and 30 s (bands at 393 k-points) on 16 vCPUs (AMD EPYC).", "r²SCAN single point with band energies (28 atoms, 36 k-points, bands at 1 k-point): 12 s on 4 vCPUs (AMD EPYC).", "Together these used 26 vCPU-minutes."]}}